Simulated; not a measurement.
{"formula": "LaAg2F6", "space_group": "C2/m", "property": "Bader charges", "method": {"name": "r²SCAN, with Bader's analysis of the density", "program": "our DFT code", "known_error": "In our tests on over 100 crystals, our DFT code's and VASP's mean charges of an element differed by 0.01 e in the median, and by about 0.3 e at most, in perchlorates, where our DFT code's match a calculation with all the electrons."}, "notes": ["A Bader charge is not an oxidation state: in a salt it's usually smaller, and in an alloy it also counts how the atoms share the space.", "Our own script averages the atoms' charges, and gives any maximum of the density on a bond between two like atoms of a non-metal or metalloid to those atoms.", "Electrons between the atoms, as in an electride, count as an atom's unless the density has a maximum there.", "The remaining notes are on the crystal's structure and ground state.", "Without a U, r²SCAN can turn an insulating oxide or halide with moments into a metal.", "r²SCAN can give a metal moments that are too large, or that the real one lacks, and can choose the wrong order."], "values": {"mean_charges_e": {"Ag": 1.0, "La": 2.43, "F": -0.74}, "mean_basin_volumes_Å3": {"Ag": 16.0, "La": 18.0, "F": 13.5}}, "structure": {"cell": {"a": 13.498, "b": 4.463, "c": 4.557, "beta": 103.37}, "sites": [["Ag", "4i", 0.2531, 0, 0.6944], ["La", "2a", 0, 0, 0], ["F", "4i", 0.0908, 0, 0.5759], ["F", "4i", 0.1939, 0, 0.1395], ["F", "4i", 0.4155, 0, 0.8415]], "relaxed_in": "r²SCAN", "starting_structure": "a calculated one from the Alexandria database"}, "ground_state": {"method": "r²SCAN", "program": "our DFT code", "energy_above_hull_meV_per_atom": 88, "magnetic_order": "ferromagnetic"}, "run_times": {"this_property": ["Our DFT code, r²SCAN single point with Bader charges (9 atoms, 768 k-points, spin-polarised): 41 s on 16 vCPUs (Intel Xeon)."]}}